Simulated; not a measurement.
{"formula": "MgZn2As2", "space_group": "P-3m1", "property": "band gap under pressure", "method": {"name": "r²SCAN, from cells of slightly less and more volume with the shape and atoms relaxed, at 0 K", "program": "dft", "known_error": "In our tests of r²SCAN on nine mostly stiff crystals without moments, the gap's dE/d ln V was on average 1.0 eV from the measured one and its dE/dP 7 meV per GPa, though a soft crystal's error per GPa can be many times that."}, "caution": "The crystal's structure or ground state is in some doubt; see the notes after the results.", "structure": {"cell": {"a": 4.05, "c": 6.688}, "sites": [["Mg", "1a", 0, 0, 0], ["Zn", "2d", "1/3", "2/3", 0.3732], ["As", "2d", "1/3", "2/3", 0.7605]], "relaxed_in": "r²SCAN", "starting_structure": "a calculated one, made by putting other elements into a structure from the Materials Project or the Crystallography Open Database and relaxing it with the learned potential PET-OMat"}, "values": {"gap_slope_with_pressure_meV_per_GPa": 17.5, "gap_slope_with_log_volume_eV": -1.22, "least_direct_gap_slope_with_log_volume_eV": -3.05, "hydrostatic_bulk_modulus_GPa": 69.7}, "ground_state": {"method": "r²SCAN", "program": "dft", "energy_above_hull_meV_per_atom": 0, "band_gap_eV": 0.49, "magnetic_order": "none"}, "notes_on_the_results": {"notes": ["With 2% less and more volume (steps of 0.02 in ln V), and the shape and atoms relaxed, the pressure changes by +1.45 and −1.33 GPa, which is a bulk modulus of 69.7 GPa. Each 1% of volume changes a by 0.31% and c by 0.38%.", "The r²SCAN gap changes by +24 meV when squeezed and by −25 meV when stretched, so dE/d ln V is −1.22 eV and dE/dP is 17.5 meV per GPa.", "The least direct gap changes by +61 meV when squeezed and by −61 meV when stretched, so its dE/d ln V is −3.05 eV and its dE/dP is 43.8 meV per GPa.", "The remaining notes are on the crystal's structure and ground state.", "In r²SCAN, a gap as narrow as this crystal's is often half the real one, or less."]}, "run_times": {"this_property": ["r²SCAN relaxation in a fixed cell, 5 runs (5 atoms, 450 k-points): from 7 s (1 step) to 17 s (3 steps) on 4 vCPUs (AMD EPYC), summing to 58 s.", "r²SCAN single point with band energies, 3 runs (5 atoms, 288 k-points): from 7 s (bands at 48 k-points) to 9 s (bands at 53 k-points) on 4 vCPUs (AMD EPYC), summing to 24 s.", "Together these used 5.5 vCPU-minutes."]}}